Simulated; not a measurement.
{"material": "amorphous Ti₀.₇Hf₀.₃O₂ on GaN", "family": "amorphous insulators on GaN and silicon carbide", "design": {"channel": "GaN", "host": "Ti", "guest": "Hf", "share": 0.3, "nitrogen": 0}, "what": "one periodic stack of amorphous Ti₀.₇Hf₀.₃O₂ and GaN(0001), with two interfaces", "formula": "Ga120Hf11Ti25H18N120O81", "method": "Quenched from the melt with the learned potential PET-MAD, and partly relaxed in r²SCAN with the channel's inner planes held. The barriers use this stack's line-up, HSE06 edges for the channel, and dielectric-dependent PBE0 edges for the vibrating glass. The channel is two mirrored halves, whose backs are capped with hydrogen and face each other across a gap.", "check_against_measurements": {"summary": "Barriers for holes were compared with 18 photoemission values from three groups, mostly of simple oxides on GaN. A change of insulator within one group's values was 0.63 eV off, against 1.03 eV for predicting no change, but among the metal oxides alone it was hardly better than predicting no change. Barriers for electrons failed the same check (1.6 eV off, no better than no change), and oxynitrides, the interface's own dipole and the other properties are unchecked.", "properties": {"barrier for holes": {"bar": "missed, with an error in a change of 0.63 eV, where 0.5 was allowed and predicting no change gives 1.03", "least_change_taken_as_resolved": "0.65 eV"}}, "failed": {"barrier for electrons": "an error in a change of 1.63 eV, against a bar of 0.50 and 1.60 for predicting no change"}}, "known_limit": "Against 12 measured cases on GaN and SiC, ten of this method's conduction edges were within about 0.8 eV, as often high as low. MgO's was about 3 eV too low, and that of an oxide of Al and Ti 1.5 eV too high. So a change in the barrier for electrons between insulators was no better than predicting none.", "caveats": ["By our own rule, a cell is partly crystallised if its cations' strongest Bragg peak is over half a perfect crystal's. Glassy ones have 0.15 to 0.4 of it, and some lie between.", "The hybrid's gaps of these glasses can miss those of real films by about 2 eV either way. Silica's is 9.9 eV against a measured 8.9 (Afanas'ev and Stesmans, 2000), and MgO's barriers on GaN are 2.3 eV for holes and 0.1 for electrons, against a measured 1.2 and 2.8 (Supardan and colleagues, 2019)."], "against_photoemission": "This very pair wasn't compared. In the check's TiO₂ on GaN, the insulator's conduction edge over the channel's valence edge is 0.53 eV above one group's measured value, and the barrier for holes is 0.34 eV above one group's measured value. This design may miss by another amount.", "quench_ps": 13.8, "partly_crystallised": false, "strongest_bragg_peak_of_the_cations": 0.358, "barriers_ev": {"electrons": 1.044, "holes": 0.718}, "r2scan_gap_at_one_k_point_ev": 2.221, "largest_force_left_ev_angstrom": 0.09, "structure_from_learned_potential": {"lattice_angstrom": [[9.567, 5.524, 0.0], [-9.567, 5.524, 0.0], [0.0, 0.0, 46.482]], "sites_fractional": [["Ga", 0.9972, 0.4974, 0.6023], ["Ga", 0.1633, 0.8286, 0.6052], ["Ga", 0.995, 0.9967, 0.6032], ["Ga", 0.1638, 0.3261, 0.6034], ["Ga", 0.3281, 0.6632, 0.6027], ["Ga", 0.3277, 0.161, 0.6036], ["Ga", 0.4969, 0.5004, 0.6044], ["Ga", 0.661, 0.8297, 0.6027], ["Ga", 0.4952, 0.9972, 0.6021], ["Ga", 0.6627, 0.3302, 0.6044], ["Ga", 0.8284, 0.6625, 0.6035], ["Ga", 0.8231, 0.1618, 0.6056], ["N", 0.1634, 0.6647, 0.589], ["N", 0.3273, 0.9949, 0.5895], ["N", 0.1627, 0.1615, 0.5889], ["N", 0.3282, 0.4961, 0.5896], ["N", 0.4951, 0.83, 0.589], ["N", 0.4953, 0.3312, 0.5911], ["N", 0.664, 0.6645, 0.5893], ["N", 0.8283, 0.9983, 0.5904], ["N", 0.6607, 0.165, 0.5893], ["N", 0.8288, 0.4965, 0.5897], ["N", 0.9966, 0.8292, 0.5909], ["N", 0.9951, 0.3268, 0.5912], ["Ga", 0.1667, 0.6671, 0.5476], ["Ga", 0.3322, 0.9991, 0.5479], ["Ga", 0.1665, 0.1661, 0.5476], ["Ga", 0.3329, 0.4995, 0.5479], ["Ga", 0.4994, 0.8328, 0.5474], ["Ga", 0.4996, 0.3332, 0.5485], ["Ga", 0.6663, 0.6663, 0.5477], ["Ga", 0.8327, 0.0003, 0.5482], ["Ga", 0.6663, 0.1669, 0.5478], ["Ga", 0.8324, 0.4995, 0.5478], ["Ga", 0.0, 0.8327, 0.5484], ["Ga", 0.9993, 0.3319, 0.5485], ["N", 0.0, 0.5, 0.534], ["N", 0.1667, 0.8333, 0.534], ["N", 0.0, 0.0, 0.534], ["N", 0.1667, 0.3333, 0.534], ["N", 0.3333, 0.6667, 0.534], ["N", 0.3333, 0.1667, 0.534], ["N", 0.5, 0.5, 0.534], ["N", 0.6667, 0.8333, 0.534], ["N", 0.5, 0.0, 0.534], ["N", 0.6667, 0.3333, 0.534], ["N", 0.8333, 0.6667, 0.534], ["N", 0.8333, 0.1667, 0.534], ["Ga", 0.0, 0.5, 0.4919], ["Ga", 0.1667, 0.8333, 0.4919], ["Ga", 0.0, 0.0, 0.4919], ["Ga", 0.1667, 0.3333, 0.4919], ["Ga", 0.3333, 0.6667, 0.4919], ["Ga", 0.3333, 0.1667, 0.4919], ["Ga", 0.5, 0.5, 0.4919], ["Ga", 0.6667, 0.8333, 0.4919], ["Ga", 0.5, 0.0, 0.4919], ["Ga", 0.6667, 0.3333, 0.4919], ["Ga", 0.8333, 0.6667, 0.4919], ["Ga", 0.8333, 0.1667, 0.4919], ["N", 0.1667, 0.6667, 0.4781], ["N", 0.3333, 1.0, 0.4781], ["N", 0.1667, 0.1667, 0.4781], ["N", 0.3333, 0.5, 0.4781], ["N", 0.5, 0.8333, 0.4781], ["N", 0.5, 0.3333, 0.4781], ["N", 0.6667, 0.6667, 0.4781], ["N", 0.8333, 1.0, 0.4781], ["N", 0.6667, 0.1667, 0.4781], ["N", 0.8333, 0.5, 0.4781], ["N", 0.0, 0.8333, 0.4781], ["N", 1.0, 0.3333, 0.4781], ["Ga", 0.1667, 0.6667, 0.436], ["Ga", 0.3333, 1.0, 0.436], ["Ga", 0.1667, 0.1667, 0.436], ["Ga", 0.3333, 0.5, 0.436], ["Ga", 0.5, 0.8333, 0.436], ["Ga", 0.5, 0.3333, 0.436], ["Ga", 0.6667, 0.6667, 0.436], ["Ga", 0.8333, 1.0, 0.436], ["Ga", 0.6667, 0.1667, 0.436], ["Ga", 0.8333, 0.5, 0.436], ["Ga", 0.0, 0.8333, 0.436], ["Ga", 1.0, 0.3333, 0.436], ["N", 0.0, 0.5, 0.4222], ["N", 0.1667, 0.8333, 0.4222], ["N", 0.0, 0.0, 0.4222], ["N", 0.1667, 0.3333, 0.4222], ["N", 0.3333, 0.6667, 0.4222], ["N", 0.3333, 0.1667, 0.4222], ["N", 0.5, 0.5, 0.4222], ["N", 0.6667, 0.8333, 0.4222], ["N", 0.5, 0.0, 0.4222], ["N", 0.6667, 0.3333, 0.4222], ["N", 0.8333, 0.6667, 0.4222], ["N", 0.8333, 0.1667, 0.4222], ["Ga", 0.0, 0.5, 0.3801], ["Ga", 0.1667, 0.8333, 0.3801], ["Ga", 0.0, 0.0, 0.3801], ["Ga", 0.1667, 0.3333, 0.3801], ["Ga", 0.3333, 0.6667, 0.3801], ["Ga", 0.3333, 0.1667, 0.3801], ["Ga", 0.5, 0.5, 0.3801], ["Ga", 0.6667, 0.8333, 0.3801], ["Ga", 0.5, 0.0, 0.3801], ["Ga", 0.6667, 0.3333, 0.3801], ["Ga", 0.8333, 0.6667, 0.3801], ["Ga", 0.8333, 0.1667, 0.3801], ["N", 0.1667, 0.6667, 0.3664], ["N", 0.3333, 1.0, 0.3664], ["N", 0.1667, 0.1667, 0.3664], ["N", 0.3333, 0.5, 0.3664], ["N", 0.5, 0.8333, 0.3664], ["N", 0.5, 0.3333, 0.3664], ["N", 0.6667, 0.6667, 0.3664], ["N", 0.8333, 1.0, 0.3664], ["N", 0.6667, 0.1667, 0.3664], ["N", 0.8333, 0.5, 0.3664], ["N", 0.0, 0.8333, 0.3664], ["N", 1.0, 0.3333, 0.3664], ["H", 0.3333, 1.0, 0.3444], ["H", 0.1667, 0.1667, 0.3444], ["H", 0.3333, 0.5, 0.3444], ["H", 0.5, 0.8333, 0.3444], ["H", 0.6667, 0.6667, 0.3444], ["H", 0.6667, 0.1667, 0.3444], ["H", 0.8333, 0.5, 0.3444], ["H", 0.0, 0.8333, 0.3444], ["H", 1.0, 0.3333, 0.3444], ["Ga", 0.9987, 0.5005, 0.0072], ["Ga", 0.165, 0.8356, 0.9995], ["Ga", 0.9988, 0.0022, 0.9993], ["Ga", 0.1703, 0.3372, 0.0006], ["Ga", 0.332, 0.668, 0.002], ["Ga", 0.3344, 0.1706, 0.9992], ["Ga", 0.4974, 0.5018, 0.9999], ["Ga", 0.6624, 0.8345, 0.9989], ["Ga", 0.4981, 0.0034, 0.0008], ["Ga", 0.6642, 0.3324, 0.9999], ["Ga", 0.8299, 0.6656, 0.9999], ["Ga", 0.8336, 0.1666, 0.9991], ["N", 0.1635, 0.6691, 0.0145], ["N", 0.3317, 0.0029, 0.0138], ["N", 0.1667, 0.1679, 0.0137], ["N", 0.3323, 0.5022, 0.0147], ["N", 0.4985, 0.8373, 0.0148], ["N", 0.4997, 0.3359, 0.0138], ["N", 0.6642, 0.6684, 0.0131], ["N", 0.8317, 0.9995, 0.0131], ["N", 0.6687, 0.1678, 0.0133], ["N", 0.8307, 0.4984, 0.0144], ["N", 0.9954, 0.8334, 0.0132], ["N", 0.0008, 0.3341, 0.0141], ["Ga", 0.1679, 0.6688, 0.0568], ["Ga", 0.3335, 0.0009, 0.0557], ["Ga", 0.167, 0.1663, 0.0556], ["Ga", 0.3335, 0.5001, 0.0563], ["Ga", 0.5008, 0.8346, 0.0561], ["Ga", 0.4994, 0.3334, 0.0556], ["Ga", 0.6659, 0.6672, 0.0553], ["Ga", 0.833, 0.9993, 0.0553], ["Ga", 0.6672, 0.1666, 0.0556], ["Ga", 0.8313, 0.4997, 0.0567], ["Ga", 0.9993, 0.8336, 0.0554], ["Ga", 0.0002, 0.3317, 0.0566], ["N", 0.0, 0.5, 0.0696], ["N", 0.1667, 0.8333, 0.0696], ["N", 0.0, 0.0, 0.0696], ["N", 0.1667, 0.3333, 0.0696], ["N", 0.3333, 0.6667, 0.0696], ["N", 0.3333, 0.1667, 0.0696], ["N", 0.5, 0.5, 0.0696], ["N", 0.6667, 0.8333, 0.0696], ["N", 0.5, 0.0, 0.0696], ["N", 0.6667, 0.3333, 0.0696], ["N", 0.8333, 0.6667, 0.0696], ["N", 0.8333, 0.1667, 0.0696], ["Ga", 0.0, 0.5, 0.1117], ["Ga", 0.1667, 0.8333, 0.1117], ["Ga", 0.0, 0.0, 0.1117], ["Ga", 0.1667, 0.3333, 0.1117], ["Ga", 0.3333, 0.6667, 0.1117], ["Ga", 0.3333, 0.1667, 0.1117], ["Ga", 0.5, 0.5, 0.1117], ["Ga", 0.6667, 0.8333, 0.1117], ["Ga", 0.5, 0.0, 0.1117], ["Ga", 0.6667, 0.3333, 0.1117], ["Ga", 0.8333, 0.6667, 0.1117], ["Ga", 0.8333, 0.1667, 0.1117], ["N", 0.1667, 0.6667, 0.1255], ["N", 0.3333, 1.0, 0.1255], ["N", 0.1667, 0.1667, 0.1255], ["N", 0.3333, 0.5, 0.1255], ["N", 0.5, 0.8333, 0.1255], ["N", 0.5, 0.3333, 0.1255], ["N", 0.6667, 0.6667, 0.1255], ["N", 0.8333, 1.0, 0.1255], ["N", 0.6667, 0.1667, 0.1255], ["N", 0.8333, 0.5, 0.1255], ["N", 0.0, 0.8333, 0.1255], ["N", 1.0, 0.3333, 0.1255], ["Ga", 0.1667, 0.6667, 0.1676], ["Ga", 0.3333, 1.0, 0.1676], ["Ga", 0.1667, 0.1667, 0.1676], ["Ga", 0.3333, 0.5, 0.1676], ["Ga", 0.5, 0.8333, 0.1676], ["Ga", 0.5, 0.3333, 0.1676], ["Ga", 0.6667, 0.6667, 0.1676], ["Ga", 0.8333, 1.0, 0.1676], ["Ga", 0.6667, 0.1667, 0.1676], ["Ga", 0.8333, 0.5, 0.1676], ["Ga", 0.0, 0.8333, 0.1676], ["Ga", 1.0, 0.3333, 0.1676], ["N", 0.0, 0.5, 0.1814], ["N", 0.1667, 0.8333, 0.1814], ["N", 0.0, 0.0, 0.1814], ["N", 0.1667, 0.3333, 0.1814], ["N", 0.3333, 0.6667, 0.1814], ["N", 0.3333, 0.1667, 0.1814], ["N", 0.5, 0.5, 0.1814], ["N", 0.6667, 0.8333, 0.1814], ["N", 0.5, 0.0, 0.1814], ["N", 0.6667, 0.3333, 0.1814], ["N", 0.8333, 0.6667, 0.1814], ["N", 0.8333, 0.1667, 0.1814], ["Ga", 0.0, 0.5, 0.2235], ["Ga", 0.1667, 0.8333, 0.2235], ["Ga", 0.0, 0.0, 0.2235], ["Ga", 0.1667, 0.3333, 0.2235], ["Ga", 0.3333, 0.6667, 0.2235], ["Ga", 0.3333, 0.1667, 0.2235], ["Ga", 0.5, 0.5, 0.2235], ["Ga", 0.6667, 0.8333, 0.2235], ["Ga", 0.5, 0.0, 0.2235], ["Ga", 0.6667, 0.3333, 0.2235], ["Ga", 0.8333, 0.6667, 0.2235], ["Ga", 0.8333, 0.1667, 0.2235], ["N", 0.1667, 0.6667, 0.2373], ["N", 0.3333, 1.0, 0.2373], ["N", 0.1667, 0.1667, 0.2373], ["N", 0.3333, 0.5, 0.2373], ["N", 0.5, 0.8333, 0.2373], ["N", 0.5, 0.3333, 0.2373], ["N", 0.6667, 0.6667, 0.2373], ["N", 0.8333, 1.0, 0.2373], ["N", 0.6667, 0.1667, 0.2373], ["N", 0.8333, 0.5, 0.2373], ["N", 0.0, 0.8333, 0.2373], ["N", 1.0, 0.3333, 0.2373], ["H", 0.3333, 1.0, 0.2592], ["H", 0.1667, 0.1667, 0.2592], ["H", 0.3333, 0.5, 0.2592], ["H", 0.5, 0.8333, 0.2592], ["H", 0.6667, 0.6667, 0.2592], ["H", 0.6667, 0.1667, 0.2592], ["H", 0.8333, 0.5, 0.2592], ["H", 0.0, 0.8333, 0.2592], ["H", 1.0, 0.3333, 0.2592], ["O", 0.4922, 0.6742, 0.69], ["Ti", 0.1645, 0.3168, 0.8819], ["O", 0.4959, 0.3976, 0.754], ["O", 0.1934, 0.3124, 0.6427], ["O", 0.3387, 0.1751, 0.9586], ["O", 0.5258, 0.3603, 0.9192], ["O", 0.7702, 0.8224, 0.6914], ["Ti", 0.7385, 0.4923, 0.9344], ["O", 0.5005, 0.3318, 0.806], ["Ti", 0.4847, 0.5167, 0.7256], ["O", 0.4834, 0.1211, 0.6848], ["O", 0.8032, 0.6167, 0.9621], ["Ti", 0.8892, 0.413, 0.8313], ["O", 0.961, 0.3182, 0.7328], ["O", 0.3278, 0.6898, 0.9637], ["O", 0.7623, 0.4103, 0.7441], ["O", 0.12, 0.8, 0.7967], ["Ti", 0.0265, 0.1995, 0.9412], ["O", 0.9609, 0.5902, 0.6909], ["Ti", 0.3698, 0.3645, 0.9331], ["O", 0.7993, 0.6445, 0.6437], ["O", 0.8833, 0.025, 0.7409], ["O", 0.0645, 0.9155, 0.9], ["Hf", 0.6783, 0.8736, 0.7245], ["O", 0.4331, 0.5567, 0.8444], ["Ti", 0.4388, 0.3932, 0.8362], ["O", 0.7825, 0.6094, 0.9031], ["O", 0.6298, 0.8397, 0.9604], ["O", 0.3752, 0.3952, 0.6964], ["O", 0.4951, 0.7268, 0.8059], ["O", 0.2773, 0.6821, 0.779], ["Hf", 0.2012, 0.0618, 0.8748], ["O", 0.2722, 0.1079, 0.7857], ["O", 0.9375, 0.8936, 0.7901], ["O", 0.6303, 0.6853, 0.7382], ["O", 0.6224, 0.513, 0.8519], ["O", 0.6361, 0.9885, 0.6918], ["O", 0.2972, 0.1231, 0.6425], ["O", 0.3021, 0.6945, 0.85], ["O", 0.3353, 0.0668, 0.9074], ["Ti", 0.9123, 0.1177, 0.8379], ["Ti", 0.1395, 0.1241, 0.6645], ["Hf", 0.5102, 0.1677, 0.9322], ["O", 0.9988, 0.2771, 0.9052], ["O", 0.4958, 0.5283, 0.6432], ["O", 0.7764, 0.1558, 0.6435], ["Ti", 0.0316, 0.2015, 0.7293], ["O", 0.3244, 0.4667, 0.9039], ["Hf", 0.3217, 0.4811, 0.6667], ["O", 0.7081, 0.6288, 0.7998], ["O", 0.8449, 0.7632, 0.8452], ["O", 0.1873, 0.537, 0.69], ["O", 0.3207, 0.2751, 0.8632], ["O", 0.0617, 0.4929, 0.8071], ["Ti", 0.48, 0.8406, 0.7789], ["Ti", 0.8571, 0.9958, 0.7831], ["O", 0.6707, 0.3346, 0.6444], ["O", 0.3417, 0.532, 0.7403], ["Ti", 0.1244, 0.648, 0.6669], ["Ti", 0.3166, 0.9997, 0.6701], ["O", 0.6021, 0.7733, 0.8724], ["Hf", 0.6445, 0.7288, 0.8348], ["O", 0.6485, 0.3193, 0.9607], ["O", 0.4355, 0.9639, 0.7941], ["O", 0.0003, 0.0099, 0.6426], ["O", 0.6648, 0.1784, 0.9074], ["O", 0.1569, 0.8526, 0.9612], ["O", 0.3043, 0.3907, 0.8054], ["Hf", 0.2798, 0.5668, 0.8182], ["O", 0.7823, 0.3295, 0.6907], ["Ti", 0.4729, 0.8323, 0.9468], ["O", 0.1736, 0.8164, 0.6452], ["Ti", 0.9056, 0.7307, 0.808], ["O", 0.1815, 0.2461, 0.7523], ["O", 0.8668, 0.435, 0.9247], ["O", 0.052, 0.1249, 0.8613], ["O", 0.4258, 0.8027, 0.91], ["O", 0.4614, 0.4828, 0.961], ["O", 0.4668, 0.8251, 0.7382], ["Hf", 0.6787, 0.4489, 0.7798], ["O", 0.9315, 0.6036, 0.8354], ["O", 0.3076, 0.8066, 0.6896], ["O", 0.187, 0.0184, 0.6891], ["O", 0.1637, 0.4201, 0.8541], ["O", 0.9638, 0.1647, 0.8008], ["Ti", 0.8369, 0.3087, 0.8972], ["O", 0.2566, 0.9906, 0.842], ["Ti", 0.7812, 0.4916, 0.6687], ["Ti", 0.2793, 0.9711, 0.8047], ["O", 0.754, 0.3536, 0.8068], ["O", 0.6692, 0.5315, 0.6892], ["O", 0.8818, 0.1845, 0.9609], ["O", 0.0664, 0.1896, 0.6929], ["O", 0.8669, 0.2436, 0.8517], ["Ti", 0.6748, 0.6879, 0.667], ["O", 0.8976, 0.6002, 0.7796], ["O", 0.1849, 0.1958, 0.9151], ["O", 0.4902, 0.0074, 0.9599], ["O", 0.8127, 0.4195, 0.8694], ["O", 0.0202, 0.0333, 0.959], ["Ti", 0.6637, 0.165, 0.6704], ["O", 0.6729, 0.9282, 0.7701], ["O", 0.1748, 0.3337, 0.9605], ["O", 0.0819, 0.6007, 0.7407], ["O", 0.4836, 0.9849, 0.6419], ["O", 0.6343, 0.8108, 0.6421], ["Hf", 0.1598, 0.9937, 0.9366], ["Ti", 0.3263, 0.2882, 0.7762], ["Ti", 0.9016, 0.4374, 0.7218], ["O", 0.0045, 0.5235, 0.6413], ["Hf", 0.2792, 0.6587, 0.726], ["O", 0.319, 0.6582, 0.643], ["Ti", 0.0792, 0.6281, 0.7803], ["Hf", 0.4027, 0.6625, 0.8813], ["O", 0.7705, 0.9467, 0.8242], ["Ti", 0.798, 0.5897, 0.8656], ["Hf", 0.4873, 0.8343, 0.6663]]}, "structure_after_r2scan": {"lattice_angstrom": [[9.567, 5.524, 0.0], [-9.567, 5.524, 0.0], [0.0, 0.0, 46.482]], "sites_fractional": [["Ga", 0.9993, 0.4988, 0.6026], ["Ga", 0.1675, 0.8304, 0.6047], ["Ga", 0.9991, 0.9982, 0.6033], ["Ga", 0.1689, 0.3277, 0.6035], ["Ga", 0.3309, 0.6637, 0.6026], ["Ga", 0.3314, 0.1619, 0.6034], ["Ga", 0.5012, 0.5023, 0.6046], ["Ga", 0.6647, 0.8304, 0.6026], ["Ga", 0.4983, 0.9981, 0.6021], ["Ga", 0.6667, 0.3308, 0.6042], ["Ga", 0.8339, 0.6642, 0.6021], ["Ga", 0.8272, 0.1624, 0.6053], ["N", 0.166, 0.6651, 0.5891], ["N", 0.3312, 0.9963, 0.5893], ["N", 0.1663, 0.1627, 0.5889], ["N", 0.333, 0.4977, 0.5897], ["N", 0.4981, 0.8306, 0.5892], ["N", 0.4992, 0.3328, 0.5914], ["N", 0.6676, 0.6652, 0.5892], ["N", 0.832, 0.9988, 0.5903], ["N", 0.6642, 0.1654, 0.5893], ["N", 0.8317, 0.4967, 0.5892], ["N", 0.0014, 0.8317, 0.5904], ["N", 0.9994, 0.329, 0.5916], ["Ga", 0.1668, 0.6671, 0.5476], ["Ga", 0.3328, 0.9993, 0.5478], ["Ga", 0.1668, 0.1663, 0.5476], ["Ga", 0.3335, 0.4997, 0.5479], ["Ga", 0.4997, 0.833, 0.5475], ["Ga", 0.5, 0.3335, 0.5486], ["Ga", 0.6665, 0.6663, 0.5476], ["Ga", 0.8333, 0.0003, 0.5482], ["Ga", 0.6666, 0.1668, 0.5478], ["Ga", 0.8328, 0.4993, 0.5476], ["Ga", 0.0008, 0.8334, 0.5481], ["Ga", 0.9999, 0.3323, 0.5486], ["N", 0.0, 0.5, 0.534], ["N", 0.1667, 0.8333, 0.534], ["N", 0.0, 0.0, 0.534], ["N", 0.1667, 0.3333, 0.534], ["N", 0.3333, 0.6667, 0.534], ["N", 0.3333, 0.1667, 0.534], ["N", 0.5, 0.5, 0.534], ["N", 0.6667, 0.8333, 0.534], ["N", 0.5, 0.0, 0.534], ["N", 0.6667, 0.3333, 0.534], ["N", 0.8333, 0.6667, 0.534], ["N", 0.8333, 0.1667, 0.534], ["Ga", 0.0, 0.5, 0.4919], ["Ga", 0.1667, 0.8333, 0.4919], ["Ga", 0.0, 0.0, 0.4919], ["Ga", 0.1667, 0.3333, 0.4919], ["Ga", 0.3333, 0.6667, 0.4919], ["Ga", 0.3333, 0.1667, 0.4919], ["Ga", 0.5, 0.5, 0.4919], ["Ga", 0.6667, 0.8333, 0.4919], ["Ga", 0.5, 0.0, 0.4919], ["Ga", 0.6667, 0.3333, 0.4919], ["Ga", 0.8333, 0.6667, 0.4919], ["Ga", 0.8333, 0.1667, 0.4919], ["N", 0.1667, 0.6667, 0.4781], ["N", 0.3333, 1.0, 0.4781], ["N", 0.1667, 0.1667, 0.4781], ["N", 0.3333, 0.5, 0.4781], ["N", 0.5, 0.8333, 0.4781], ["N", 0.5, 0.3333, 0.4781], ["N", 0.6667, 0.6667, 0.4781], ["N", 0.8333, 1.0, 0.4781], ["N", 0.6667, 0.1667, 0.4781], ["N", 0.8333, 0.5, 0.4781], ["N", 0.0, 0.8333, 0.4781], ["N", 1.0, 0.3333, 0.4781], ["Ga", 0.1667, 0.6667, 0.436], ["Ga", 0.3333, 1.0, 0.436], ["Ga", 0.1667, 0.1667, 0.436], ["Ga", 0.3333, 0.5, 0.436], ["Ga", 0.5, 0.8333, 0.436], ["Ga", 0.5, 0.3333, 0.436], ["Ga", 0.6667, 0.6667, 0.436], ["Ga", 0.8333, 1.0, 0.436], ["Ga", 0.6667, 0.1667, 0.436], ["Ga", 0.8333, 0.5, 0.436], ["Ga", 0.0, 0.8333, 0.436], ["Ga", 1.0, 0.3333, 0.436], ["N", 0.0, 0.5, 0.4222], ["N", 0.1667, 0.8333, 0.4222], ["N", 0.0, 0.0, 0.4222], ["N", 0.1667, 0.3333, 0.4222], ["N", 0.3333, 0.6667, 0.4222], ["N", 0.3333, 0.1667, 0.4222], ["N", 0.5, 0.5, 0.4222], ["N", 0.6667, 0.8333, 0.4222], ["N", 0.5, 0.0, 0.4222], ["N", 0.6667, 0.3333, 0.4222], ["N", 0.8333, 0.6667, 0.4222], ["N", 0.8333, 0.1667, 0.4222], ["Ga", 0.0, 0.5, 0.3801], ["Ga", 0.1667, 0.8333, 0.3801], ["Ga", 0.0, 0.0, 0.3801], ["Ga", 0.1667, 0.3333, 0.3801], ["Ga", 0.3333, 0.6667, 0.3801], ["Ga", 0.3333, 0.1667, 0.3801], ["Ga", 0.5, 0.5, 0.3801], ["Ga", 0.6667, 0.8333, 0.3801], ["Ga", 0.5, 0.0, 0.3801], ["Ga", 0.6667, 0.3333, 0.3801], ["Ga", 0.8333, 0.6667, 0.3801], ["Ga", 0.8333, 0.1667, 0.3801], ["N", 0.1667, 0.6667, 0.3664], ["N", 0.3333, 1.0, 0.3664], ["N", 0.1667, 0.1667, 0.3664], ["N", 0.3333, 0.5, 0.3664], ["N", 0.5, 0.8333, 0.3664], ["N", 0.5, 0.3333, 0.3664], ["N", 0.6667, 0.6667, 0.3664], ["N", 0.8333, 1.0, 0.3664], ["N", 0.6667, 0.1667, 0.3664], ["N", 0.8333, 0.5, 0.3664], ["N", 0.0, 0.8333, 0.3664], ["N", 1.0, 0.3333, 0.3664], ["H", 0.3333, 1.0, 0.3444], ["H", 0.1667, 0.1667, 0.3444], ["H", 0.3333, 0.5, 0.3444], ["H", 0.5, 0.8333, 0.3444], ["H", 0.6667, 0.6667, 0.3444], ["H", 0.6667, 0.1667, 0.3444], ["H", 0.8333, 0.5, 0.3444], ["H", 0.0, 0.8333, 0.3444], ["H", 1.0, 0.3333, 0.3444], ["Ga", 0.0006, 0.5017, 0.0067], ["Ga", 0.1671, 0.8368, 0.9993], ["Ga", 0.0018, 0.0036, 0.999], ["Ga", 0.1725, 0.3382, 0.0007], ["Ga", 0.334, 0.669, 0.0015], ["Ga", 0.3374, 0.1718, 0.9991], ["Ga", 0.4997, 0.5025, 1.0], ["Ga", 0.6648, 0.8349, 0.999], ["Ga", 0.5002, 0.0035, 0.0003], ["Ga", 0.6667, 0.3335, 0.0002], ["Ga", 0.8314, 0.667, 0.0], ["Ga", 0.8364, 0.1676, 0.9985], ["N", 0.1658, 0.6702, 0.0143], ["N", 0.3345, 0.004, 0.0137], ["N", 0.1694, 0.1691, 0.0137], ["N", 0.3344, 0.5035, 0.0147], ["N", 0.5005, 0.838, 0.0147], ["N", 0.5019, 0.3366, 0.014], ["N", 0.6658, 0.669, 0.0134], ["N", 0.8345, 0.0009, 0.0129], ["N", 0.671, 0.168, 0.0132], ["N", 0.833, 0.5, 0.0144], ["N", 0.9978, 0.8348, 0.0131], ["N", 0.0026, 0.3352, 0.0139], ["Ga", 0.1681, 0.6689, 0.0566], ["Ga", 0.3339, 0.0011, 0.0555], ["Ga", 0.1673, 0.1664, 0.0555], ["Ga", 0.3338, 0.5003, 0.0562], ["Ga", 0.5009, 0.8347, 0.0559], ["Ga", 0.4995, 0.3335, 0.0557], ["Ga", 0.6661, 0.6672, 0.0554], ["Ga", 0.8334, 0.9996, 0.0551], ["Ga", 0.6673, 0.1664, 0.0554], ["Ga", 0.8316, 0.4999, 0.0566], ["Ga", 0.9996, 0.834, 0.0552], ["Ga", 0.0002, 0.3318, 0.0564], ["N", 0.0, 0.5, 0.0696], ["N", 0.1667, 0.8333, 0.0696], ["N", 0.0, 0.0, 0.0696], ["N", 0.1667, 0.3333, 0.0696], ["N", 0.3333, 0.6667, 0.0696], ["N", 0.3333, 0.1667, 0.0696], ["N", 0.5, 0.5, 0.0696], ["N", 0.6667, 0.8333, 0.0696], ["N", 0.5, 0.0, 0.0696], ["N", 0.6667, 0.3333, 0.0696], ["N", 0.8333, 0.6667, 0.0696], ["N", 0.8333, 0.1667, 0.0696], ["Ga", 0.0, 0.5, 0.1117], ["Ga", 0.1667, 0.8333, 0.1117], ["Ga", 0.0, 0.0, 0.1117], ["Ga", 0.1667, 0.3333, 0.1117], ["Ga", 0.3333, 0.6667, 0.1117], ["Ga", 0.3333, 0.1667, 0.1117], ["Ga", 0.5, 0.5, 0.1117], ["Ga", 0.6667, 0.8333, 0.1117], ["Ga", 0.5, 0.0, 0.1117], ["Ga", 0.6667, 0.3333, 0.1117], ["Ga", 0.8333, 0.6667, 0.1117], ["Ga", 0.8333, 0.1667, 0.1117], ["N", 0.1667, 0.6667, 0.1255], ["N", 0.3333, 1.0, 0.1255], ["N", 0.1667, 0.1667, 0.1255], ["N", 0.3333, 0.5, 0.1255], ["N", 0.5, 0.8333, 0.1255], ["N", 0.5, 0.3333, 0.1255], ["N", 0.6667, 0.6667, 0.1255], ["N", 0.8333, 1.0, 0.1255], ["N", 0.6667, 0.1667, 0.1255], ["N", 0.8333, 0.5, 0.1255], ["N", 0.0, 0.8333, 0.1255], ["N", 1.0, 0.3333, 0.1255], ["Ga", 0.1667, 0.6667, 0.1676], ["Ga", 0.3333, 1.0, 0.1676], ["Ga", 0.1667, 0.1667, 0.1676], ["Ga", 0.3333, 0.5, 0.1676], ["Ga", 0.5, 0.8333, 0.1676], ["Ga", 0.5, 0.3333, 0.1676], ["Ga", 0.6667, 0.6667, 0.1676], ["Ga", 0.8333, 1.0, 0.1676], ["Ga", 0.6667, 0.1667, 0.1676], ["Ga", 0.8333, 0.5, 0.1676], ["Ga", 0.0, 0.8333, 0.1676], ["Ga", 1.0, 0.3333, 0.1676], ["N", 0.0, 0.5, 0.1814], ["N", 0.1667, 0.8333, 0.1814], ["N", 0.0, 0.0, 0.1814], ["N", 0.1667, 0.3333, 0.1814], ["N", 0.3333, 0.6667, 0.1814], ["N", 0.3333, 0.1667, 0.1814], ["N", 0.5, 0.5, 0.1814], ["N", 0.6667, 0.8333, 0.1814], ["N", 0.5, 0.0, 0.1814], ["N", 0.6667, 0.3333, 0.1814], ["N", 0.8333, 0.6667, 0.1814], ["N", 0.8333, 0.1667, 0.1814], ["Ga", 0.0, 0.5, 0.2235], ["Ga", 0.1667, 0.8333, 0.2235], ["Ga", 0.0, 0.0, 0.2235], ["Ga", 0.1667, 0.3333, 0.2235], ["Ga", 0.3333, 0.6667, 0.2235], ["Ga", 0.3333, 0.1667, 0.2235], ["Ga", 0.5, 0.5, 0.2235], ["Ga", 0.6667, 0.8333, 0.2235], ["Ga", 0.5, 0.0, 0.2235], ["Ga", 0.6667, 0.3333, 0.2235], ["Ga", 0.8333, 0.6667, 0.2235], ["Ga", 0.8333, 0.1667, 0.2235], ["N", 0.1667, 0.6667, 0.2373], ["N", 0.3333, 1.0, 0.2373], ["N", 0.1667, 0.1667, 0.2373], ["N", 0.3333, 0.5, 0.2373], ["N", 0.5, 0.8333, 0.2373], ["N", 0.5, 0.3333, 0.2373], ["N", 0.6667, 0.6667, 0.2373], ["N", 0.8333, 1.0, 0.2373], ["N", 0.6667, 0.1667, 0.2373], ["N", 0.8333, 0.5, 0.2373], ["N", 0.0, 0.8333, 0.2373], ["N", 1.0, 0.3333, 0.2373], ["H", 0.3333, 1.0, 0.2592], ["H", 0.1667, 0.1667, 0.2592], ["H", 0.3333, 0.5, 0.2592], ["H", 0.5, 0.8333, 0.2592], ["H", 0.6667, 0.6667, 0.2592], ["H", 0.6667, 0.1667, 0.2592], ["H", 0.8333, 0.5, 0.2592], ["H", 0.0, 0.8333, 0.2592], ["H", 1.0, 0.3333, 0.2592], ["O", 0.4761, 0.6789, 0.6929], ["Ti", 0.1813, 0.316, 0.8814], ["O", 0.5137, 0.3985, 0.7549], ["O", 0.2084, 0.3171, 0.6422], ["O", 0.348, 0.1778, 0.9587], ["O", 0.5393, 0.3641, 0.9196], ["O", 0.7716, 0.8158, 0.6897], ["Ti", 0.7473, 0.4956, 0.9349], ["O", 0.5181, 0.3226, 0.8061], ["Ti", 0.4925, 0.5166, 0.7279], ["O", 0.4959, 0.1229, 0.6849], ["O", 0.804, 0.6222, 0.9622], ["Ti", 0.9149, 0.4109, 0.831], ["O", 0.9793, 0.3161, 0.733], ["O", 0.3331, 0.6901, 0.9631], ["O", 0.7831, 0.4089, 0.7437], ["O", 0.1378, 0.7983, 0.7966], ["Ti", 0.0357, 0.2012, 0.9413], ["O", 0.9819, 0.5951, 0.6914], ["Ti", 0.381, 0.3641, 0.9331], ["O", 0.8192, 0.6507, 0.6421], ["O", 0.9033, 0.023, 0.7387], ["O", 0.0792, 0.9187, 0.8996], ["Hf", 0.6923, 0.8766, 0.7232], ["O", 0.4615, 0.556, 0.8432], ["Ti", 0.4617, 0.3884, 0.8364], ["O", 0.8001, 0.6065, 0.9031], ["O", 0.6356, 0.8368, 0.9605], ["O", 0.3989, 0.4062, 0.6966], ["O", 0.5187, 0.7237, 0.8039], ["O", 0.2994, 0.6886, 0.7803], ["Hf", 0.2198, 0.061, 0.8742], ["O", 0.2892, 0.1002, 0.7851], ["O", 0.9489, 0.8818, 0.788], ["O", 0.6411, 0.6868, 0.7371], ["O", 0.644, 0.4946, 0.8529], ["O", 0.6474, 0.9895, 0.6913], ["O", 0.3088, 0.1255, 0.6425], ["O", 0.3304, 0.6958, 0.8483], ["O", 0.3492, 0.0704, 0.9078], ["Ti", 0.9364, 0.1152, 0.8359], ["Ti", 0.1539, 0.1245, 0.664], ["Hf", 0.5238, 0.1702, 0.9323], ["O", 0.0149, 0.2816, 0.9053], ["O", 0.5081, 0.5351, 0.6439], ["O", 0.7847, 0.1515, 0.6434], ["Ti", 0.053, 0.2021, 0.729], ["O", 0.3419, 0.4659, 0.9035], ["Hf", 0.3298, 0.482, 0.6676], ["O", 0.7241, 0.6188, 0.8003], ["O", 0.8631, 0.7581, 0.8445], ["O", 0.1933, 0.5352, 0.6894], ["O", 0.3395, 0.2741, 0.8637], ["O", 0.0848, 0.49, 0.8064], ["Ti", 0.5019, 0.8449, 0.7788], ["Ti", 0.8779, 0.9914, 0.7808], ["O", 0.6867, 0.3349, 0.6439], ["O", 0.3499, 0.5317, 0.7423], ["Ti", 0.1398, 0.6534, 0.6665], ["Ti", 0.329, 0.9989, 0.6703], ["O", 0.6245, 0.7719, 0.8712], ["Hf", 0.6681, 0.7322, 0.8331], ["O", 0.6573, 0.3205, 0.9613], ["O", 0.46, 0.9676, 0.7953], ["O", 0.0107, 0.0132, 0.6426], ["O", 0.6802, 0.188, 0.9081], ["O", 0.163, 0.8543, 0.9611], ["O", 0.3241, 0.3852, 0.8054], ["Hf", 0.3057, 0.5664, 0.8169], ["O", 0.8044, 0.3326, 0.6896], ["Ti", 0.4806, 0.8304, 0.9462], ["O", 0.184, 0.8192, 0.6444], ["Ti", 0.9259, 0.7247, 0.8074], ["O", 0.204, 0.2438, 0.7516], ["O", 0.8826, 0.4415, 0.9284], ["O", 0.0735, 0.127, 0.8612], ["O", 0.4431, 0.7972, 0.9092], ["O", 0.4687, 0.4831, 0.9612], ["O", 0.4835, 0.8323, 0.7385], ["Hf", 0.6987, 0.4427, 0.7801], ["O", 0.9531, 0.6013, 0.8354], ["O", 0.3145, 0.8114, 0.6887], ["O", 0.1968, 0.0179, 0.6886], ["O", 0.1898, 0.4241, 0.8539], ["O", 0.9921, 0.1579, 0.7988], ["Ti", 0.8588, 0.3195, 0.901], ["O", 0.2736, 0.9873, 0.842], ["Ti", 0.8112, 0.4929, 0.6669], ["Ti", 0.2992, 0.967, 0.8047], ["O", 0.7755, 0.3504, 0.8072], ["O", 0.6966, 0.5342, 0.6867], ["O", 0.8874, 0.1836, 0.9603], ["O", 0.097, 0.2064, 0.6926], ["O", 0.8909, 0.2401, 0.8479], ["Ti", 0.6926, 0.6779, 0.665], ["O", 0.9176, 0.5952, 0.7798], ["O", 0.1968, 0.1987, 0.9158], ["O", 0.4976, 0.0067, 0.9595], ["O", 0.8528, 0.425, 0.871], ["O", 0.0286, 0.0351, 0.959], ["Ti", 0.6762, 0.168, 0.6701], ["O", 0.694, 0.9315, 0.7688], ["O", 0.1798, 0.3358, 0.9609], ["O", 0.1042, 0.5989, 0.7407], ["O", 0.4891, 0.9858, 0.6419], ["O", 0.6398, 0.8087, 0.6418], ["Hf", 0.1696, 0.9969, 0.9363], ["Ti", 0.3451, 0.2824, 0.7765], ["Ti", 0.9235, 0.438, 0.7215], ["O", 0.0002, 0.528, 0.6416], ["Hf", 0.3033, 0.6642, 0.724], ["O", 0.3224, 0.6567, 0.6428], ["Ti", 0.1035, 0.6272, 0.78], ["Hf", 0.4256, 0.6603, 0.8799], ["O", 0.7916, 0.9459, 0.8226], ["Ti", 0.8199, 0.5869, 0.8653], ["Hf", 0.5015, 0.8363, 0.6654]]}, "definitions": "The barrier for holes is the channel's valence edge less the insulator's, and that for electrons is the insulator's conduction edge less the channel's. By our own rule, the glass's valence edge passes over one filled level for every 20 anions, which in oxides usually puts it 0.2 to 0.7 eV under the highest, and with nitrogen can put it further. Its conduction edge passes over up to as many empty levels that are spread over fewer than ten atoms.", "run_times": ["r²SCAN and HSE06 on the channel's crystal (4 atoms): 11 s on 16 vCPUs (Intel Xeon).", "melt, quench and vibrations of the glass with PET-MAD, 6 runs (102 atoms): 1,561 to 2,541 s each on 4 vCPUs (AMD EPYC).", "r²SCAN relaxation of the glass in the DFT code, 6 runs (102 atoms): 176 to 588 s each on 16 vCPUs (AMD EPYC).", "levels of the glass in the DFT code, once with HSE06 and twice with dielectric-dependent PBE0, 6 runs (102 atoms): 340 to 670 s each on 16 vCPUs (AMD EPYC).", "melt and quench of the insulator on the channel with PET-MAD, 10 runs (285 atoms): 932 to 2,369 s each on 16 vCPUs (AMD EPYC, Intel Xeon).", "r²SCAN relaxation of the stack in the DFT code, 10 runs (375 atoms): 422 to 1,216 s each on 16 vCPUs (AMD EPYC, Intel Xeon)."]}